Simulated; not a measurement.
{"what": "the F 1s, Ge 2p, Hf 4f and O 1s XPS lines at a defect", "defect": "a dangling bond on Ge, backed by three Ge", "passivant": "F", "place": "0.6 Å into the Ge from interface 2, the lower (001) face of Ge under HfO₂", "stack": "HfO₂ on Ge(001)", "series": ["XPS lines: one dangling bond's passivants (at H107, a dangling bond on Ge, backed by three Ge) in a stack of HfO₂ on Ge(001), by the passivant", "XPS lines: F on the dangling bonds in a stack of HfO₂ on Ge(001)"], "model": "The clean cell has 215 atoms and is 11.4 × 11.4 Å in the plane. It repeats 15 Å of Ge and 13 Å of amorphous HfO₂, with no vacuum. The cell is a periodic stack of 15 Å of Ge(001), at its own r²SCAN lattice in the plane, and 13 Å of amorphous HfO₂, of about 10.0 g/cm³. The channel's two faces have 24 Ge–O and 4 Ge–H bonds, and 2 Ge–Ge between their own atoms. The film has just enough oxygen to close every shell. The learned potentials NEP89 and PET-MAD melted the film and cooled it over about 160 ps, with restraints that kept the faces' chosen bonds, the layers and a small dipole, and kept it from crystallising. It was chosen from several such quenches for a clean gap and a weak field in the channel, in r²SCAN. r²SCAN made and undid 12 defects in it, to let it settle, and relaxed its atoms and its period. A real interface has many local structures, and this is only one model.", "method": "XPS binding energies by ΔSCF in VASP 6.6.1, with plane waves to 420 eV and PAW potentials, in the screened hybrid HSE06, the meta-GGA r²SCAN and the GGA PBEsol, each self-consistent. A binding energy is the total energy with one core electron taken from one atom, less the ground state's, with the atoms held. The valence electrons relax about the hole. The hole is spherical and has no spin, and the other core electrons are frozen, so there are no multiplets, spin–orbit splittings, satellites or widths. The structures were relaxed beforehand in our DFT code's HSE06. The runs have the one k-point (¼, ¼, ¼). The electron leaves the cell, and the hole's periodic images are removed by this study's own solution of Komsa and Pasquarello's model, with the layers' calculated optical permittivities. That leaves a lone hole at its nearest interface, with the thick layer on each side going on for ever, and with any layer of under 8.5 Å between them as it is. No layer has free carriers. The defect has the lowest form that a search found near its site, from starts that were built by rule or proposed by learned potentials. It's named as it was built, and its bonds show what it became. Only a few of the added and near atoms have a hole. Most near ones were picked for a bond to an added atom or for the largest change of their potential in our DFT code, so they aren't typical. Each charge has the spin that a search for lower electronic states found in our DFT code, and keeps it with the hole. Of the charges that stayed at the defect, those given are up to three that HSE06 has lowest as the Fermi level crosses the gap of Ge, with the one at its top, and the neutral one of a bare O vacancy. None under −4 was tried, and those over +4 only for some impurities and added protons. The defect's own images are removed by that model too, with static permittivities, and its cell is lined up with the clean stack at the far atoms. The PAW files are F, Ge_d_GW, H, Hf_sv_GW and O. VASP's warning from BRMIX comes once, as a charged cell's run starts from neutral atoms' densities, and is harmless there. Where mixing didn't settle, a run went on by direct minimisation, and any error from FEXCP is that first try's.", "known_errors": "Against measurements, this study's HSE06 values (r²SCAN's at metals) were off on average by 0.32 eV (28.4%) in 55 shifts of atoms at interfaces or defects (with the right sign in 50 of the 51 of 0.3 eV or more), 0.33 eV (12.1%) in 16 shifts between layers (with the right sign in 16 of the 16 of 0.3 eV or more) and 0.42 eV (42% of a typical shift of 1 eV) in 38 lines counted from another element's or from a metal's Fermi level. Our marks are 25% with nine right signs in ten for each of the first two groups, and 0.5 eV for the third. By those, the first misses. Without GeO₂'s values, whose miss led us to change Ge's PAW file, the first group was 0.29 eV (26.6%) off, and the first misses. 49 more measured values have no calculated one. A measured peak's assignment to a bonding is itself often inferred, and some were measured on another shell, as Ga's and Ge's 3d. Of the shifts in the first two groups, Ge's 5 were 0.70 eV (39%) off, too small; O's 12 were 0.50 eV (32.1%) off. As a test of the frozen core, HSE06's shifts between gas molecules were set against all-electron ΔSCF in PySCF: F 1s was, on average over 9 shifts, 0.05 eV (3%) off, mostly too large; Ge 2p was, on average over 4 shifts, 0.04 eV (1%) too large; Hf 4f was, on average over 3 shifts, 0.29 eV (21%) too large; O 1s was, on average over 15 shifts, 0.02 eV (1%) off. In r²SCAN, a cell of twice the area moved six shifts in three clean stacks by up to 0.04 eV (4% of a shift of 1 eV), and a 4 × 4 mesh of k-points by up to 0.01. A shift between two layers includes this model's interface dipole. Its error can only be judged from the band offsets, which have the functional's own error too. In our DFT code's HSE06 its barrier for holes from Ge into amorphous HfO₂, as a mean over its interfaces, is 0.86 eV (32%) under the median of 6 laboratories' measurements, which span 0.6 eV. Over this study's defects the size checks average 0.02, 0.03 and 0.07 eV at charges 0, ±1 and ±2 (about 9, 3 and 6% of the initial-state changes), though far-reaching forms have none. At ±3 and ±4, where few have one, the correction for the defect's images averages 0.4 eV (25%). No higher charge has one, so those are the least sure. ", "conventions": "A shift is positive where the binding energy is higher, and counts from a layer's mean line in the clean stack: Ge 2p from that of the Ge and Hf 4f and O 1s from that of the amorphous HfO₂. A mean line is that of the layer's regular inner atoms, with their mean initial state and the mean screening of up to three of them. A shift's initial-state part is that of the core's Kohn–Sham level in the ground state, and its final-state part is the rest, which comes from how the hole is screened. Each binding energy is calculated as a difference from the same line in a gas, and put on an absolute scale by the measured F 1s at 694.23 eV in HF (as given in Huang, J. Chem. Theory Comput., 20, 7990, 2024) and O 1s at 539.9 eV in H₂O (as given in Huang, J. Chem. Theory Comput., 20, 7990, 2024). A shift uses no measured value. The valence edge of Ge is its bulk's, at the layer's middle in the clean stack, in each functional's own bands, and a crystal's includes spin–orbit coupling. Its distance from this cell's last filled level is our DFT code's, with r²SCAN's for PBEsol. A measurement from the Fermi level is higher by that level's height over the edge. An IAO charge is an atom's charge in our DFT code's intrinsic atomic orbitals, in HSE06, without the hole. Atoms keep their numbers in the clean stack. A depth counts from the plane that divides two layers, which an interface's own atoms can lie on either side of. Interface 1 is the upper (001) face of Ge under HfO₂. Interface 2 is the lower (001) face of Ge under HfO₂. Added atoms follow the last. A change is an atom's binding energy with the defect, less its own in the clean stack. Places in Å count from the defect's centre, with z across the layers.", "mean_lines_of_the_clean_stack": [{"line": "Ge 2p", "layer": "Ge", "inner_atoms": 56, "of_which_a_hole_counts_in_the_mean": 1, "shift_eV": "the zero", "Ge 2p binding energy from the valence edge of Ge, less that of gaseous GeH₄ from the vacuum, eV": {"HSE06": -7.51, "r²SCAN": -7.42, "PBEsol": -7.19}, "standard_deviation_of_their_initial_state_shifts_in_PBEsol_eV": 0.07, "slope_of_the_layer's_initial_state_shifts_along_z_in_PBEsol_eV_per_nm": -0.14, "part of the line that is screening by the other layers, in the continuum model, eV": 0.02}, {"line": "Hf 4f", "layer": "amorphous HfO₂", "inner_atoms": 22, "of_which_a_hole_counts_in_the_mean": 3, "shift_eV": "the zero", "Hf 4f binding energy from the valence edge of Ge, less that of gaseous HfF₄ from the vacuum, eV": {"HSE06": -9.73, "r²SCAN": -9.4, "PBEsol": -9.17}, "standard_deviation_of_their_initial_state_shifts_in_PBEsol_eV": 0.28, "slope_of_the_layer's_initial_state_shifts_along_z_in_PBEsol_eV_per_nm": 0.1, "part of the line that is screening by the other layers, in the continuum model, eV": -0.09}, {"line": "O 1s", "layer": "amorphous HfO₂", "inner_atoms": 52, "of_which_a_hole_counts_in_the_mean": 3, "shift_eV": "the zero", "O 1s binding energy from the valence edge of Ge, eV": {"HSE06": 529.29, "r²SCAN": 529.55, "PBEsol": 529.93}, "standard_deviation_of_their_initial_state_shifts_in_PBEsol_eV": 0.22, "slope_of_the_layer's_initial_state_shifts_along_z_in_PBEsol_eV_per_nm": 0.1, "part of the line that is screening by the other layers, in the continuum model, eV": -0.09}], "the_same_atoms_in_the_clean_stack": [{"atom": "Ge5", "place": "0.7 Å into the Ge from interface 2", "bonds_angstrom": {"H107": 1.541, "Ge10": 2.434, "Ge13": 2.444, "Ge4": 2.533}, "iao_charge": 0.05, "Ge 2p shift, eV": {"HSE06": 0.0, "r²SCAN": 0.01, "PBEsol": -0.02}, "parts_of_PBEsol's_shift_eV": {"initial_state": -0.09, "final_state": 0.07}}, {"atom": "Hf199", "place": "2.2 Å into the amorphous HfO₂ from interface 2", "bonds_angstrom": {"O121": 1.946, "O158": 2.011, "O178": 2.05, "O110": 2.17, "O108": 2.301, "O176": 2.493}, "iao_charge": 1.57, "Hf 4f shift, eV": {"HSE06": 0.48, "r²SCAN": 0.44, "PBEsol": 0.42}, "parts_of_PBEsol's_shift_eV": {"initial_state": 0.55, "final_state": -0.13}}, {"atom": "O108", "place": "0.8 Å into the amorphous HfO₂ from interface 2", "bonds_angstrom": {"Ge6": 1.778, "Hf185": 2.267, "Hf199": 2.301}, "bond_angles_degrees": [98, 99, 161], "iao_charge": -0.84, "O 1s shift, eV": {"HSE06": 0.83, "r²SCAN": 0.79, "PBEsol": 0.68}, "parts_of_PBEsol's_shift_eV": {"initial_state": 1.11, "final_state": -0.43}}], "with_the_defect": [{"charge": "0", "net_spin_moment_mu_B": 0, "Fermi levels at which our DFT code's HSE06 has it lowest of the charges that stayed at the defect, in eV over the valence edge of Ge where that layer comes nearest, in a gap of 0.67 eV": [0.0, 0.67], "place": "at interface 2", "new_bonds_angstrom": {"Ge5–F216": 1.83, "Hf199–F216": 2.43}, "atoms_with_a_hole": [{"atom": "F216", "which": "added", "place": "0.7 Å into the amorphous HfO₂ from interface 2", "bonds_angstrom": {"Ge5": 1.825, "Hf199": 2.427}, "bond_angles_degrees": [156], "iao_charge": -0.5, "F 1s binding energy from the valence edge of Ge, eV": {"HSE06": 684.68, "r²SCAN": 684.96, "PBEsol": 685.06}}, {"atom": "Ge5", "which": "bonded to the added F", "place": "0.8 Å into the Ge from interface 2", "bonds_angstrom": {"F216": 1.825, "Ge13": 2.423, "Ge10": 2.453, "Ge4": 2.581}, "iao_charge": 0.48, "Ge 2p shift, eV": {"HSE06": 0.79, "r²SCAN": 0.75, "PBEsol": 0.66}, "parts_of_PBEsol's_shift_eV": {"initial_state": 0.44, "final_state": 0.22}, "change_eV": {"HSE06": 0.79, "r²SCAN": 0.75, "PBEsol": 0.68}, "parts_of_PBEsol's_change_eV": {"initial_state": 0.54, "final_state": 0.14}}, {"atom": "Hf199", "which": "bonded to the added F", "place": "2.2 Å into the amorphous HfO₂ from interface 2", "bonds_angstrom": {"O121": 1.946, "O158": 2.047, "O178": 2.096, "O110": 2.241, "O176": 2.318, "O108": 2.402, "F216": 2.427}, "iao_charge": 1.6, "Hf 4f shift, eV": {"HSE06": 0.64, "r²SCAN": 0.6, "PBEsol": 0.58}, "parts_of_PBEsol's_shift_eV": {"initial_state": 0.7, "final_state": -0.12}, "change_eV": {"HSE06": 0.16, "r²SCAN": 0.16, "PBEsol": 0.16}, "parts_of_PBEsol's_change_eV": {"initial_state": 0.14, "final_state": 0.02}}, {"atom": "O108", "which": "3.7 Å from the defect's centre", "place": "0.8 Å into the amorphous HfO₂ from interface 2", "bonds_angstrom": {"Ge6": 1.768, "Hf185": 2.244, "Hf199": 2.402}, "bond_angles_degrees": [98, 100, 160], "iao_charge": -0.84, "O 1s shift, eV": {"HSE06": 0.73, "r²SCAN": 0.7, "PBEsol": 0.59}, "parts_of_PBEsol's_shift_eV": {"initial_state": 1.03, "final_state": -0.44}, "change_eV": {"HSE06": -0.1, "r²SCAN": -0.09, "PBEsol": -0.09}, "parts_of_PBEsol's_change_eV": {"initial_state": -0.08, "final_state": -0.01}}], "near_atoms_angstrom": {"F216": [0.46, -0.15, -0.77], "Ge5": [-0.46, 0.15, 0.77], "Ge13": [1.37, 1.01, 2.12], "Ge10": [-1.42, -1.82, 1.88], "Ge4": [-2.35, 1.9, 0.63], "Hf199": [2.41, -0.27, -2.21], "O110": [3.02, 1.43, -0.88], "Ge8": [2.5, 2.39, 0.49], "O101": [1.09, 3.33, -0.17], "O121": [0.98, -1.11, -3.23], "O108": [2.83, -2.18, -0.83], "O111": [-0.73, 1.99, -3.13], "O106": [-2.95, 2.23, -0.93], "O176": [1.72, 1.77, -3.09], "O206": [-2.52, -1.35, -2.92], "Ge23": [-0.02, 2.48, 3.48], "Hf129": [-1.76, 0.43, -3.88], "Ge18": [-2.83, -0.48, 3.41], "Ge12": [-1.44, 3.76, 1.94]}, "PBEsol's initial-state changes of the near atoms' lines, with no hole, eV": {"Ge5 2p": 0.54, "Ge13 2p": 0.02, "Ge10 2p": 0.1, "Ge4 2p": 0.12, "Hf199 4f": 0.14, "O110 1s": -0.09, "Ge8 2p": 0.01, "O101 1s": 0.01, "O121 1s": -0.09, "O108 1s": -0.08, "O111 1s": -0.02, "O106 1s": 0.11, "O176 1s": 0.1, "O206 1s": -0.05, "Ge23 2p": 0.06, "Hf129 4f": -0.01, "Ge18 2p": 0.09, "Ge12 2p": 0.06}}], "agreement_of_the_functionals_on_the_changes": {"margin": 0.1, "all methods": {"on_each_atom's_sign": {"agree": 2, "disagree": 0, "too_close_to_tell": 1}, "on_each_pair's_order": {"agree": 3, "disagree": 0}}, "r²SCAN against HSE06": {"on_each_atom's_sign": {"agree": 2, "disagree": 0, "too_close_to_tell": 1}, "on_each_pair's_order": {"agree": 3, "disagree": 0}, "mean_difference": -0.01, "mean_absolute_difference_as_percent_of_the_mean_size": 4.8, "mean_absolute_difference_in_changes_between_atoms_as_percent_of_their_mean_size": 5.6}, "PBEsol against HSE06": {"on_each_atom's_sign": {"agree": 2, "disagree": 0, "too_close_to_tell": 1}, "on_each_pair's_order": {"agree": 3, "disagree": 0}, "mean_difference": -0.0333, "mean_absolute_difference_as_percent_of_the_mean_size": 11.4, "mean_absolute_difference_in_changes_between_atoms_as_percent_of_their_mean_size": 13.5}}, "median minutes for one hole on 32 CPUs, with each functional starting from the last one's orbitals": {"PBEsol": 9.2, "r²SCAN": 9.3, "HSE06": 59.8}, "run_times": ["single points of the ground state in VASP, in PBEsol, then r²SCAN, then HSE06, 2 runs (215 atoms): 5,468 to 7,287 s each on 32 vCPUs (Intel Xeon).", "single points with a core hole in VASP, in PBEsol, then r²SCAN, then HSE06, 14 runs (215 atoms): 3,276 to 6,133 s each on 32 vCPUs (AMD EPYC, Intel Xeon)."]}